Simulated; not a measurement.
{"series": "Guests in CsCl-type RuSi, on the Ru site", "what_changes": "the guest", "about": "These values are gathered from the members' own records, and the series may have further members that aren't given here. A pair of members is compared in the methods that have both. The methods disagree on it if two put it in opposite orders, each by more than any stated margin, and it's otherwise too close to tell if one is within that margin. Signs are counted likewise. A percentage is null where the mean size is within the margin. Agreement between methods doesn't show that they're right.", "quantities": [{"quantity": "the solution energy from the guest's element, with the replaced atom going to its own pure element, in eV", "methods_and_checks": ["Calculated in the DFT code at 0 K, at r²SCAN's structures, which began from a learned potential's search. The other methods are single points. These solution energies haven't been checked against measurements."], "members": [{"member": "Li", "r²SCAN": 1.79, "PBEsol": 1.69, "RPBE": 1.63, "optB86b-vdW": 1.59}, {"member": "Be", "r²SCAN": 2.94, "PBEsol": 2.76, "RPBE": 2.69, "optB86b-vdW": 2.77}, {"member": "Na", "r²SCAN": 4.23, "PBEsol": 4.14, "RPBE": 4.07, "optB86b-vdW": 3.84}, {"member": "Al", "note": "Its own record lists a doubt.", "r²SCAN": 3.13, "PBEsol": 2.96, "RPBE": 2.85, "optB86b-vdW": 2.92}, {"member": "K", "note": "Its own record lists a doubt.", "r²SCAN": 8.22, "PBEsol": 7.53, "RPBE": 7.63, "optB86b-vdW": 7.05}, {"member": "Ca", "note": "Its own record lists a doubt.", "r²SCAN": 4.54, "PBEsol": 4.04, "RPBE": 4.05, "optB86b-vdW": 3.64}, {"member": "Sc", "note": "Its own record lists a doubt.", "r²SCAN": 2.17, "PBEsol": 1.87, "RPBE": 1.82, "optB86b-vdW": 1.64}, {"member": "Ti", "r²SCAN": 1.39, "PBEsol": 1.23, "RPBE": 1.24, "optB86b-vdW": 1.13}, {"member": "V", "r²SCAN": 1.02, "PBEsol": 0.97, "RPBE": 1.01, "optB86b-vdW": 0.93}, {"member": "Cr", "note": "Its own record lists a doubt.", "r²SCAN": 1.02, "PBEsol": 0.77, "RPBE": 0.85, "optB86b-vdW": 0.77}, {"member": "Mn", "r²SCAN": 0.73, "PBEsol": 0.33, "RPBE": 0.46, "optB86b-vdW": 0.35}, {"member": "Fe", "r²SCAN": 1.13, "PBEsol": 0.51, "RPBE": 0.7, "optB86b-vdW": 0.57}, {"member": "Co", "r²SCAN": 1.13, "PBEsol": 0.81, "RPBE": 0.89, "optB86b-vdW": 0.84}, {"member": "Ni", "r²SCAN": 1.59, "PBEsol": 1.37, "RPBE": 1.36, "optB86b-vdW": 1.36}, {"member": "Cu", "r²SCAN": 2.66, "PBEsol": 2.47, "RPBE": 2.43, "optB86b-vdW": 2.44}, {"member": "Zn", "r²SCAN": 3.45, "PBEsol": 3.22, "RPBE": 3.18, "optB86b-vdW": 3.19}, {"member": "Ga", "note": "Its own record lists a doubt.", "r²SCAN": 4.21, "PBEsol": 3.84, "RPBE": 3.81, "optB86b-vdW": 3.85}, {"member": "Ge", "note": "Its own record lists a doubt.", "r²SCAN": 5.36, "PBEsol": 4.65, "RPBE": 4.64, "optB86b-vdW": 4.66}, {"member": "Y", "note": "Its own record lists a doubt.", "r²SCAN": 4.09, "PBEsol": 3.57, "RPBE": 3.39, "optB86b-vdW": 3.21}, {"member": "Nb", "note": "Its own record lists a doubt.", "r²SCAN": 1.52, "PBEsol": 1.36, "RPBE": 1.31, "optB86b-vdW": 1.26}, {"member": "Mo", "note": "Its own record lists a doubt.", "r²SCAN": 0.77, "PBEsol": 0.68, "RPBE": 0.69, "optB86b-vdW": 0.64}, {"member": "Rh", "r²SCAN": 0.3, "PBEsol": 0.19, "RPBE": 0.2, "optB86b-vdW": 0.2}, {"member": "Pd", "note": "Its own record lists a doubt.", "r²SCAN": 1.75, "PBEsol": 1.42, "RPBE": 1.45, "optB86b-vdW": 1.41}, {"member": "Ag", "note": "Its own record lists a doubt.", "r²SCAN": 4.22, "PBEsol": 3.71, "RPBE": 3.73, "optB86b-vdW": 3.66}, {"member": "Cd", "note": "Its own record lists a doubt.", "r²SCAN": 5.13, "PBEsol": 4.68, "RPBE": 4.68, "optB86b-vdW": 4.58}, {"member": "In", "note": "Its own record lists a doubt.", "r²SCAN": 5.62, "PBEsol": 5.23, "RPBE": 5.21, "optB86b-vdW": 5.16}, {"member": "Sn", "note": "Its own record lists a doubt.", "r²SCAN": 6.35, "PBEsol": 5.83, "RPBE": 5.71, "optB86b-vdW": 5.77}, {"member": "Sb", "note": "Its own record lists a doubt.", "r²SCAN": 7.27, "PBEsol": 6.48, "RPBE": 6.35, "optB86b-vdW": 6.43}, {"member": "La", "r²SCAN": 6.5, "PBEsol": 5.8, "RPBE": 5.5, "optB86b-vdW": 5.4}, {"member": "Hf", "note": "Its own record lists a doubt.", "r²SCAN": 2.63, "PBEsol": 2.31, "RPBE": 2.24, "optB86b-vdW": 2.13}, {"member": "Ta", "r²SCAN": 1.97, "PBEsol": 1.8, "RPBE": 1.77, "optB86b-vdW": 1.7}, {"member": "W", "note": "Its own record lists a doubt.", "r²SCAN": 1.52, "PBEsol": 1.4, "RPBE": 1.41, "optB86b-vdW": 1.35}, {"member": "Re", "r²SCAN": 0.67, "PBEsol": 0.69, "RPBE": 0.7, "optB86b-vdW": 0.67}, {"member": "Os", "r²SCAN": 0.61, "PBEsol": 0.62, "RPBE": 0.6, "optB86b-vdW": 0.6}, {"member": "Ir", "r²SCAN": 0.56, "PBEsol": 0.5, "RPBE": 0.47, "optB86b-vdW": 0.48}, {"member": "Pt", "note": "Its own record lists a doubt.", "r²SCAN": 1.49, "PBEsol": 1.25, "RPBE": 1.23, "optB86b-vdW": 1.24}, {"member": "Au", "note": "Its own record lists a doubt.", "r²SCAN": 4.03, "PBEsol": 3.5, "RPBE": 3.49, "optB86b-vdW": 3.47}], "agreement": {"margin": 0.05, "all methods": {"on_each_member's_sign": {"agree": 37, "disagree": 0}, "on_each_pair's_order": {"agree": 627, "disagree": 14, "too_close_to_tell": 25}}, "PBEsol against r²SCAN": {"on_each_member's_sign": {"agree": 37, "disagree": 0}, "on_each_pair's_order": {"agree": 634, "disagree": 10, "too_close_to_tell": 22}, "mean_difference": -0.312, "mean_absolute_difference_as_percent_of_the_mean_size": 10.8, "mean_absolute_difference_in_changes_between_members_as_percent_of_their_mean_size": 10.6}, "RPBE against r²SCAN": {"on_each_member's_sign": {"agree": 37, "disagree": 0}, "on_each_pair's_order": {"agree": 635, "disagree": 7, "too_close_to_tell": 24}, "mean_difference": -0.332, "mean_absolute_difference_as_percent_of_the_mean_size": 11.4, "mean_absolute_difference_in_changes_between_members_as_percent_of_their_mean_size": 11.4}, "optB86b-vdW against r²SCAN": {"on_each_member's_sign": {"agree": 37, "disagree": 0}, "on_each_pair's_order": {"agree": 633, "disagree": 13, "too_close_to_tell": 20}, "mean_difference": -0.4, "mean_absolute_difference_as_percent_of_the_mean_size": 13.7, "mean_absolute_difference_in_changes_between_members_as_percent_of_their_mean_size": 13.5}}}, {"quantity": "the migration barrier of the guest and a vacancy as a pair, along the easiest direction, in eV", "methods_and_checks": ["Calculated in the DFT code at 0 K, at r²SCAN's structures, which began from a learned potential's search. The other methods are single points. In compounds, activation energies were on average 51% off the measured ones, and 9 of 10 were too high. That misses our mark for the values."], "members": [{"member": "Li", "note": "A host atom's hop limits the path, and atoms can take wrong sites well under its top. Cycles with two host atoms on wrong sites weren't tried, so the barrier is an upper bound. Its own record lists a doubt.", "r²SCAN": 3.99, "PBEsol": 3.82, "RPBE": 3.43, "optB86b-vdW": 3.6}, {"member": "Be", "note": "A host atom's hop limits the path, and atoms can take wrong sites well under its top. Cycles with two host atoms on wrong sites weren't tried, so the barrier is an upper bound. Its own record lists a doubt.", "r²SCAN": 3.38, "PBEsol": 3.35, "RPBE": 2.96, "optB86b-vdW": 3.05}, {"member": "Na", "note": "A host atom's hop limits the path, and atoms can take wrong sites well under its top. Cycles with two host atoms on wrong sites weren't tried, so the barrier is an upper bound. Its own record lists a doubt.", "r²SCAN": 3.82, "PBEsol": 3.69, "RPBE": 3.32, "optB86b-vdW": 3.49}, {"member": "Al", "note": "A host atom's hop limits the path, and atoms can take wrong sites well under its top. Cycles with two host atoms on wrong sites weren't tried, so the barrier is an upper bound. Its own record lists a doubt.", "r²SCAN": 3.92, "PBEsol": 3.86, "RPBE": 3.46, "optB86b-vdW": 3.6}, {"member": "K", "note": "A host atom's hop limits the path, and atoms can take wrong sites well under its top. Cycles with two host atoms on wrong sites weren't tried, so the barrier is an upper bound. Its own record lists a doubt.", "r²SCAN": 3.21, "PBEsol": 3.41, "RPBE": 3.01, "optB86b-vdW": 3.11}, {"member": "Ca", "note": "A host atom's hop limits the path, and atoms can take wrong sites well under its top. Cycles with two host atoms on wrong sites weren't tried, so the barrier is an upper bound. Its own record lists a doubt.", "r²SCAN": 3.4, "PBEsol": 3.58, "RPBE": 3.15, "optB86b-vdW": 3.32}, {"member": "Sc", "note": "A host atom's hop limits the path, and atoms can take wrong sites well under its top. Cycles with two host atoms on wrong sites weren't tried, so the barrier is an upper bound. Its own record lists a doubt.", "r²SCAN": 3.54, "PBEsol": 3.73, "RPBE": 3.31, "optB86b-vdW": 3.48}, {"member": "Ti", "note": "A host atom's hop limits the path, and atoms can take wrong sites well under its top. Cycles with two host atoms on wrong sites weren't tried, so the barrier is an upper bound. Its own record lists a doubt.", "r²SCAN": 3.74, "PBEsol": 3.63, "RPBE": 3.34, "optB86b-vdW": 3.45}, {"member": "V", "note": "A host atom's hop limits the path, and atoms can take wrong sites well under its top. Cycles with two host atoms on wrong sites weren't tried, so the barrier is an upper bound. Its own record lists a doubt.", "r²SCAN": 3.54, "PBEsol": 3.29, "RPBE": 3.0, "optB86b-vdW": 3.06}, {"member": "Cr", "note": "A host atom's hop limits the path, and atoms can take wrong sites well under its top. Cycles with two host atoms on wrong sites weren't tried, so the barrier is an upper bound. Its own record lists a doubt.", "r²SCAN": 3.68, "PBEsol": 3.59, "RPBE": 3.22, "optB86b-vdW": 3.39}, {"member": "Mn", "note": "A host atom's hop limits the path, and atoms can take wrong sites well under its top. Cycles with two host atoms on wrong sites weren't tried, so the barrier is an upper bound. Its own record lists a doubt.", "r²SCAN": 3.86, "PBEsol": 4.32, "RPBE": 3.71, "optB86b-vdW": 4.1}, {"member": "Fe", "note": "A host atom's hop limits the path, and atoms can take wrong sites well under its top. Cycles with two host atoms on wrong sites weren't tried, so the barrier is an upper bound. Its own record lists a doubt.", "r²SCAN": 3.98, "PBEsol": 3.93, "RPBE": 3.56, "optB86b-vdW": 3.7}, {"member": "Co", "note": "A host atom's hop limits the path, and atoms can take wrong sites well under its top. Cycles with two host atoms on wrong sites weren't tried, so the barrier is an upper bound. Its own record lists a doubt.", "r²SCAN": 3.88, "PBEsol": 3.82, "RPBE": 3.46, "optB86b-vdW": 3.6}, {"member": "Ni", "note": "A host atom's hop limits the path, and atoms can take wrong sites well under its top. Cycles with two host atoms on wrong sites weren't tried, so the barrier is an upper bound. Its own record lists a doubt.", "r²SCAN": 3.7, "PBEsol": 3.64, "RPBE": 3.31, "optB86b-vdW": 3.43}, {"member": "Cu", "note": "A host atom's hop limits the path, and atoms can take wrong sites well under its top. Cycles with two host atoms on wrong sites weren't tried, so the barrier is an upper bound. Its own record lists a doubt.", "r²SCAN": 3.72, "PBEsol": 3.6, "RPBE": 3.23, "optB86b-vdW": 3.38}, {"member": "Zn", "note": "A host atom's hop limits the path, and atoms can take wrong sites well under its top. Cycles with two host atoms on wrong sites weren't tried, so the barrier is an upper bound. Its own record lists a doubt.", "r²SCAN": 3.8, "PBEsol": 3.74, "RPBE": 3.35, "optB86b-vdW": 3.49}, {"member": "Ga", "note": "A host atom's hop limits the path, and atoms can take wrong sites well under its top. Cycles with two host atoms on wrong sites weren't tried, so the barrier is an upper bound. Its own record lists a doubt.", "r²SCAN": 3.2, "PBEsol": 3.27, "RPBE": 2.81, "optB86b-vdW": 2.9}, {"member": "Ge", "note": "A host atom's hop limits the path, and atoms can take wrong sites well under its top. Cycles with two host atoms on wrong sites weren't tried, so the barrier is an upper bound. Its own record lists a doubt.", "r²SCAN": 3.04, "PBEsol": 3.19, "RPBE": 2.79, "optB86b-vdW": 2.88}, {"member": "Y", "note": "A host atom's hop limits the path, and atoms can take wrong sites well under its top. Cycles with two host atoms on wrong sites weren't tried, so the barrier is an upper bound. Its own record lists a doubt.", "r²SCAN": 3.27, "PBEsol": 3.38, "RPBE": 2.96, "optB86b-vdW": 3.12}, {"member": "Nb", "note": "A host atom's hop limits the path, and atoms can take wrong sites well under its top. Cycles with two host atoms on wrong sites weren't tried, so the barrier is an upper bound. Its own record lists a doubt.", "r²SCAN": 3.35, "PBEsol": 3.34, "RPBE": 3.02, "optB86b-vdW": 3.17}, {"member": "Mo", "note": "A host atom's hop limits the path, and atoms can take wrong sites well under its top. Cycles with two host atoms on wrong sites weren't tried, so the barrier is an upper bound. Its own record lists a doubt.", "r²SCAN": 3.63, "PBEsol": 3.56, "RPBE": 3.17, "optB86b-vdW": 3.33}, {"member": "Ru (the host's own)", "note": "Its own record lists a doubt.", "r²SCAN": 4.18, "PBEsol": 3.99, "RPBE": 3.59, "optB86b-vdW": 3.75}, {"member": "Rh", "note": "A host atom's hop limits the path, and atoms can take wrong sites well under its top. Cycles with two host atoms on wrong sites weren't tried, so the barrier is an upper bound. Its own record lists a doubt.", "r²SCAN": 4.27, "PBEsol": 4.08, "RPBE": 3.67, "optB86b-vdW": 3.83}, {"member": "Pd", "note": "A host atom's hop limits the path, and atoms can take wrong sites well under its top. Cycles with two host atoms on wrong sites weren't tried, so the barrier is an upper bound. Its own record lists a doubt.", "r²SCAN": 3.95, "PBEsol": 3.88, "RPBE": 3.53, "optB86b-vdW": 3.66}, {"member": "Ag", "note": "A host atom's hop limits the path, and atoms can take wrong sites well under its top. Cycles with two host atoms on wrong sites weren't tried, so the barrier is an upper bound. Its own record lists a doubt.", "r²SCAN": 3.81, "PBEsol": 3.73, "RPBE": 3.4, "optB86b-vdW": 3.52}, {"member": "Cd", "note": "Its own record lists a doubt.", "r²SCAN": 3.64, "PBEsol": 3.63, "RPBE": 3.28, "optB86b-vdW": 3.41}, {"member": "In", "note": "Its own record lists a doubt.", "r²SCAN": 3.46, "PBEsol": 3.57, "RPBE": 3.13, "optB86b-vdW": 3.27}, {"member": "Sn", "note": "A host atom's hop limits the path, and atoms can take wrong sites well under its top. Cycles with two host atoms on wrong sites weren't tried, so the barrier is an upper bound. Its own record lists a doubt.", "r²SCAN": 3.4, "PBEsol": 3.46, "RPBE": 3.06, "optB86b-vdW": 3.19}, {"member": "Sb", "note": "A host atom's hop limits the path, and atoms can take wrong sites well under its top. Cycles with two host atoms on wrong sites weren't tried, so the barrier is an upper bound. Its own record lists a doubt.", "r²SCAN": 3.21, "PBEsol": 3.31, "RPBE": 2.93, "optB86b-vdW": 3.03}, {"member": "La", "note": "A host atom's hop limits the path, and atoms can take wrong sites well under its top. Cycles with two host atoms on wrong sites weren't tried, so the barrier is an upper bound. Its own record lists a doubt.", "r²SCAN": 3.25, "PBEsol": 3.4, "RPBE": 2.97, "optB86b-vdW": 3.07}, {"member": "Hf", "note": "A host atom's hop limits the path, and atoms can take wrong sites well under its top. Cycles with two host atoms on wrong sites weren't tried, so the barrier is an upper bound. Its own record lists a doubt.", "r²SCAN": 3.38, "PBEsol": 3.55, "RPBE": 3.14, "optB86b-vdW": 3.3}, {"member": "Ta", "note": "A host atom's hop limits the path, and atoms can take wrong sites well under its top. Cycles with two host atoms on wrong sites weren't tried, so the barrier is an upper bound. Its own record lists a doubt.", "r²SCAN": 3.36, "PBEsol": 3.35, "RPBE": 3.05, "optB86b-vdW": 3.19}, {"member": "W", "note": "Its own record lists a doubt.", "r²SCAN": 3.74, "PBEsol": 3.6, "RPBE": 3.31, "optB86b-vdW": 3.45}, {"member": "Re", "r²SCAN": 4.57, "PBEsol": 4.36, "RPBE": 4.01, "optB86b-vdW": 4.16}, {"member": "Os", "note": "Its own record lists a doubt.", "r²SCAN": 4.79, "PBEsol": 4.59, "RPBE": 4.2, "optB86b-vdW": 4.35}, {"member": "Ir", "note": "A host atom's hop limits the path, and atoms can take wrong sites well under its top. Cycles with two host atoms on wrong sites weren't tried, so the barrier is an upper bound. Its own record lists a doubt.", "r²SCAN": 4.16, "PBEsol": 4.09, "RPBE": 3.71, "optB86b-vdW": 3.86}, {"member": "Pt", "note": "A host atom's hop limits the path, and atoms can take wrong sites well under its top. Cycles with two host atoms on wrong sites weren't tried, so the barrier is an upper bound. Its own record lists a doubt.", "r²SCAN": 4.08, "PBEsol": 4.01, "RPBE": 3.65, "optB86b-vdW": 3.79}, {"member": "Au", "note": "A host atom's hop limits the path, and atoms can take wrong sites well under its top. Cycles with two host atoms on wrong sites weren't tried, so the barrier is an upper bound. Its own record lists a doubt.", "r²SCAN": 3.98, "PBEsol": 3.91, "RPBE": 3.57, "optB86b-vdW": 3.7}], "agreement": {"margin": 0.05, "all methods": {"on_each_member's_sign": {"agree": 38, "disagree": 0}, "on_each_pair's_order": {"agree": 566, "disagree": 32, "too_close_to_tell": 105}}, "PBEsol against r²SCAN": {"on_each_member's_sign": {"agree": 38, "disagree": 0}, "on_each_pair's_order": {"agree": 578, "disagree": 29, "too_close_to_tell": 96}, "mean_difference": -0.0166, "mean_absolute_difference_as_percent_of_the_mean_size": 3.2, "mean_absolute_difference_in_changes_between_members_as_percent_of_their_mean_size": 36.6}, "RPBE against r²SCAN": {"on_each_member's_sign": {"agree": 38, "disagree": 0}, "on_each_pair's_order": {"agree": 592, "disagree": 15, "too_close_to_tell": 96}, "mean_difference": -0.398, "mean_absolute_difference_as_percent_of_the_mean_size": 10.7, "mean_absolute_difference_in_changes_between_members_as_percent_of_their_mean_size": 29.9}, "optB86b-vdW against r²SCAN": {"on_each_member's_sign": {"agree": 38, "disagree": 0}, "on_each_pair's_order": {"agree": 597, "disagree": 22, "too_close_to_tell": 84}, "mean_difference": -0.255, "mean_absolute_difference_as_percent_of_the_mean_size": 7.2, "mean_absolute_difference_in_changes_between_members_as_percent_of_their_mean_size": 31.9}}}, {"quantity": "the activation energy at a fixed concentration of vacancies, in eV", "methods_and_checks": ["Calculated in the DFT code at 0 K, at r²SCAN's structures, which began from a learned potential's search. The other methods are single points. In compounds, activation energies were on average 51% off the measured ones, and 9 of 10 were too high. That misses our mark for the values."], "members": [{"member": "Li", "note": "A host atom's hop limits the path, and atoms can take wrong sites well under its top. Cycles with two host atoms on wrong sites weren't tried, so the barrier is an upper bound. Its own record lists a doubt.", "r²SCAN": 3.87, "PBEsol": 3.72, "RPBE": 3.33, "optB86b-vdW": 3.5}, {"member": "Be", "note": "A host atom's hop limits the path, and atoms can take wrong sites well under its top. Cycles with two host atoms on wrong sites weren't tried, so the barrier is an upper bound. Its own record lists a doubt.", "r²SCAN": 3.27, "PBEsol": 3.24, "RPBE": 2.87, "optB86b-vdW": 2.94}, {"member": "Na", "note": "A host atom's hop limits the path, and atoms can take wrong sites well under its top. Cycles with two host atoms on wrong sites weren't tried, so the barrier is an upper bound. Its own record lists a doubt.", "r²SCAN": 3.56, "PBEsol": 3.48, "RPBE": 3.11, "optB86b-vdW": 3.29}, {"member": "Al", "note": "A host atom's hop limits the path, and atoms can take wrong sites well under its top. Cycles with two host atoms on wrong sites weren't tried, so the barrier is an upper bound. Its own record lists a doubt.", "r²SCAN": 3.67, "PBEsol": 3.63, "RPBE": 3.25, "optB86b-vdW": 3.38}, {"member": "K", "note": "A host atom's hop limits the path, and atoms can take wrong sites well under its top. Cycles with two host atoms on wrong sites weren't tried, so the barrier is an upper bound. Its own record lists a doubt.", "r²SCAN": 2.6, "PBEsol": 2.99, "RPBE": 2.57, "optB86b-vdW": 2.75}, {"member": "Ca", "note": "A host atom's hop limits the path, and atoms can take wrong sites well under its top. Cycles with two host atoms on wrong sites weren't tried, so the barrier is an upper bound. Its own record lists a doubt.", "r²SCAN": 2.92, "PBEsol": 3.21, "RPBE": 2.77, "optB86b-vdW": 2.95}, {"member": "Sc", "note": "A host atom's hop limits the path, and atoms can take wrong sites well under its top. Cycles with two host atoms on wrong sites weren't tried, so the barrier is an upper bound. Its own record lists a doubt.", "r²SCAN": 3.11, "PBEsol": 3.36, "RPBE": 2.93, "optB86b-vdW": 3.09}, {"member": "Ti", "note": "A host atom's hop limits the path, and atoms can take wrong sites well under its top. Cycles with two host atoms on wrong sites weren't tried, so the barrier is an upper bound. Its own record lists a doubt.", "r²SCAN": 3.64, "PBEsol": 3.51, "RPBE": 3.19, "optB86b-vdW": 3.31}, {"member": "V", "note": "A host atom's hop limits the path, and atoms can take wrong sites well under its top. Cycles with two host atoms on wrong sites weren't tried, so the barrier is an upper bound. Its own record lists a doubt.", "r²SCAN": 3.53, "PBEsol": 3.47, "RPBE": 3.06, "optB86b-vdW": 3.21}, {"member": "Cr", "note": "A host atom's hop limits the path, and atoms can take wrong sites well under its top. Cycles with two host atoms on wrong sites weren't tried, so the barrier is an upper bound. Its own record lists a doubt.", "r²SCAN": 3.89, "PBEsol": 3.77, "RPBE": 3.4, "optB86b-vdW": 3.55}, {"member": "Mn", "note": "A host atom's hop limits the path, and atoms can take wrong sites well under its top. Cycles with two host atoms on wrong sites weren't tried, so the barrier is an upper bound. Its own record lists a doubt.", "r²SCAN": 3.96, "PBEsol": 4.36, "RPBE": 3.76, "optB86b-vdW": 4.14}, {"member": "Fe", "note": "A host atom's hop limits the path, and atoms can take wrong sites well under its top. Cycles with two host atoms on wrong sites weren't tried, so the barrier is an upper bound. Its own record lists a doubt.", "r²SCAN": 3.88, "PBEsol": 3.79, "RPBE": 3.46, "optB86b-vdW": 3.58}, {"member": "Co", "note": "A host atom's hop limits the path, and atoms can take wrong sites well under its top. Cycles with two host atoms on wrong sites weren't tried, so the barrier is an upper bound. Its own record lists a doubt.", "r²SCAN": 3.7, "PBEsol": 3.59, "RPBE": 3.28, "optB86b-vdW": 3.39}, {"member": "Ni", "note": "A host atom's hop limits the path, and atoms can take wrong sites well under its top. Cycles with two host atoms on wrong sites weren't tried, so the barrier is an upper bound. Its own record lists a doubt.", "r²SCAN": 3.41, "PBEsol": 3.37, "RPBE": 3.06, "optB86b-vdW": 3.18}, {"member": "Cu", "note": "A host atom's hop limits the path, and atoms can take wrong sites well under its top. Cycles with two host atoms on wrong sites weren't tried, so the barrier is an upper bound. Its own record lists a doubt.", "r²SCAN": 3.62, "PBEsol": 3.5, "RPBE": 3.16, "optB86b-vdW": 3.3}, {"member": "Zn", "note": "A host atom's hop limits the path, and atoms can take wrong sites well under its top. Cycles with two host atoms on wrong sites weren't tried, so the barrier is an upper bound. Its own record lists a doubt.", "r²SCAN": 3.58, "PBEsol": 3.55, "RPBE": 3.17, "optB86b-vdW": 3.31}, {"member": "Ga", "note": "A host atom's hop limits the path, and atoms can take wrong sites well under its top. Cycles with two host atoms on wrong sites weren't tried, so the barrier is an upper bound. Its own record lists a doubt.", "r²SCAN": 2.9, "PBEsol": 3.02, "RPBE": 2.57, "optB86b-vdW": 2.65}, {"member": "Ge", "note": "A host atom's hop limits the path, and atoms can take wrong sites well under its top. Cycles with two host atoms on wrong sites weren't tried, so the barrier is an upper bound. Its own record lists a doubt.", "r²SCAN": 2.67, "PBEsol": 2.89, "RPBE": 2.51, "optB86b-vdW": 2.58}, {"member": "Y", "note": "A host atom's hop limits the path, and atoms can take wrong sites well under its top. Cycles with two host atoms on wrong sites weren't tried, so the barrier is an upper bound. Its own record lists a doubt.", "r²SCAN": 2.51, "PBEsol": 2.85, "RPBE": 2.47, "optB86b-vdW": 2.62}, {"member": "Nb", "note": "A host atom's hop limits the path, and atoms can take wrong sites well under its top. Cycles with two host atoms on wrong sites weren't tried, so the barrier is an upper bound. Its own record lists a doubt.", "r²SCAN": 3.43, "PBEsol": 3.41, "RPBE": 3.08, "optB86b-vdW": 3.23}, {"member": "Mo", "note": "A host atom's hop limits the path, and atoms can take wrong sites well under its top. Cycles with two host atoms on wrong sites weren't tried, so the barrier is an upper bound. Its own record lists a doubt.", "r²SCAN": 3.79, "PBEsol": 3.71, "RPBE": 3.31, "optB86b-vdW": 3.47}, {"member": "Rh", "note": "A host atom's hop limits the path, and atoms can take wrong sites well under its top. Cycles with two host atoms on wrong sites weren't tried, so the barrier is an upper bound. Its own record lists a doubt.", "r²SCAN": 4.04, "PBEsol": 3.88, "RPBE": 3.49, "optB86b-vdW": 3.65}, {"member": "Pd", "note": "A host atom's hop limits the path, and atoms can take wrong sites well under its top. Cycles with two host atoms on wrong sites weren't tried, so the barrier is an upper bound. Its own record lists a doubt.", "r²SCAN": 3.54, "PBEsol": 3.53, "RPBE": 3.2, "optB86b-vdW": 3.34}, {"member": "Ag", "note": "A host atom's hop limits the path, and atoms can take wrong sites well under its top. Cycles with two host atoms on wrong sites weren't tried, so the barrier is an upper bound. Its own record lists a doubt.", "r²SCAN": 3.45, "PBEsol": 3.41, "RPBE": 3.09, "optB86b-vdW": 3.23}, {"member": "Cd", "note": "Its own record lists a doubt.", "r²SCAN": 3.27, "PBEsol": 3.33, "RPBE": 2.99, "optB86b-vdW": 3.12}, {"member": "In", "note": "Its own record lists a doubt.", "r²SCAN": 2.97, "PBEsol": 3.17, "RPBE": 2.74, "optB86b-vdW": 2.88}, {"member": "Sn", "note": "A host atom's hop limits the path, and atoms can take wrong sites well under its top. Cycles with two host atoms on wrong sites weren't tried, so the barrier is an upper bound. Its own record lists a doubt.", "r²SCAN": 2.75, "PBEsol": 2.93, "RPBE": 2.53, "optB86b-vdW": 2.64}, {"member": "Sb", "note": "A host atom's hop limits the path, and atoms can take wrong sites well under its top. Cycles with two host atoms on wrong sites weren't tried, so the barrier is an upper bound. Its own record lists a doubt.", "r²SCAN": 2.46, "PBEsol": 2.68, "RPBE": 2.31, "optB86b-vdW": 2.39}, {"member": "La", "note": "A host atom's hop limits the path, and atoms can take wrong sites well under its top. Cycles with two host atoms on wrong sites weren't tried, so the barrier is an upper bound. Its own record lists a doubt.", "r²SCAN": 2.05, "PBEsol": 2.41, "RPBE": 2.03, "optB86b-vdW": 2.17}, {"member": "Hf", "note": "A host atom's hop limits the path, and atoms can take wrong sites well under its top. Cycles with two host atoms on wrong sites weren't tried, so the barrier is an upper bound. Its own record lists a doubt.", "r²SCAN": 3.0, "PBEsol": 3.28, "RPBE": 2.83, "optB86b-vdW": 3.02}, {"member": "Ta", "note": "A host atom's hop limits the path, and atoms can take wrong sites well under its top. Cycles with two host atoms on wrong sites weren't tried, so the barrier is an upper bound. Its own record lists a doubt.", "r²SCAN": 3.42, "PBEsol": 3.4, "RPBE": 3.07, "optB86b-vdW": 3.22}, {"member": "W", "note": "Its own record lists a doubt.", "r²SCAN": 3.91, "PBEsol": 3.75, "RPBE": 3.45, "optB86b-vdW": 3.6}, {"member": "Re", "r²SCAN": 4.7, "PBEsol": 4.47, "RPBE": 4.13, "optB86b-vdW": 4.28}, {"member": "Os", "note": "Its own record lists a doubt.", "r²SCAN": 4.74, "PBEsol": 4.54, "RPBE": 4.15, "optB86b-vdW": 4.3}, {"member": "Ir", "note": "A host atom's hop limits the path, and atoms can take wrong sites well under its top. Cycles with two host atoms on wrong sites weren't tried, so the barrier is an upper bound. Its own record lists a doubt.", "r²SCAN": 3.9, "PBEsol": 3.87, "RPBE": 3.5, "optB86b-vdW": 3.65}, {"member": "Pt", "note": "A host atom's hop limits the path, and atoms can take wrong sites well under its top. Cycles with two host atoms on wrong sites weren't tried, so the barrier is an upper bound. Its own record lists a doubt.", "r²SCAN": 3.64, "PBEsol": 3.63, "RPBE": 3.29, "optB86b-vdW": 3.43}, {"member": "Au", "note": "A host atom's hop limits the path, and atoms can take wrong sites well under its top. Cycles with two host atoms on wrong sites weren't tried, so the barrier is an upper bound. Its own record lists a doubt.", "r²SCAN": 3.37, "PBEsol": 3.39, "RPBE": 3.07, "optB86b-vdW": 3.21}], "agreement": {"margin": 0.05, "all methods": {"on_each_member's_sign": {"agree": 37, "disagree": 0}, "on_each_pair's_order": {"agree": 575, "disagree": 6, "too_close_to_tell": 85}}, "PBEsol against r²SCAN": {"on_each_member's_sign": {"agree": 37, "disagree": 0}, "on_each_pair's_order": {"agree": 596, "disagree": 4, "too_close_to_tell": 66}, "mean_difference": 0.037, "mean_absolute_difference_as_percent_of_the_mean_size": 4.2, "mean_absolute_difference_in_changes_between_members_as_percent_of_their_mean_size": 31.4}, "RPBE against r²SCAN": {"on_each_member's_sign": {"agree": 37, "disagree": 0}, "on_each_pair's_order": {"agree": 592, "disagree": 3, "too_close_to_tell": 71}, "mean_difference": -0.339, "mean_absolute_difference_as_percent_of_the_mean_size": 9.9, "mean_absolute_difference_in_changes_between_members_as_percent_of_their_mean_size": 27.1}, "optB86b-vdW against r²SCAN": {"on_each_member's_sign": {"agree": 37, "disagree": 0}, "on_each_pair's_order": {"agree": 596, "disagree": 6, "too_close_to_tell": 64}, "mean_difference": -0.194, "mean_absolute_difference_as_percent_of_the_mean_size": 6.6, "mean_absolute_difference_in_changes_between_members_as_percent_of_their_mean_size": 28.6}}}, {"quantity": "the binding energy of the lowest pair of the guest and a vacancy, positive where they attract, in eV", "methods_and_checks": ["Calculated in the DFT code at 0 K, at r²SCAN's structures, which began from a learned potential's search. The other methods are single points. In compounds, activation energies were on average 51% off the measured ones, and 9 of 10 were too high. That misses our mark for the values."], "members": [{"member": "Li", "note": "A host atom's hop limits the path, and atoms can take wrong sites well under its top. Cycles with two host atoms on wrong sites weren't tried, so the barrier is an upper bound. Its own record lists a doubt.", "r²SCAN": 0.12, "PBEsol": 0.11, "RPBE": 0.09, "optB86b-vdW": 0.1}, {"member": "Be", "note": "A host atom's hop limits the path, and atoms can take wrong sites well under its top. Cycles with two host atoms on wrong sites weren't tried, so the barrier is an upper bound. Its own record lists a doubt.", "r²SCAN": 0.11, "PBEsol": 0.11, "RPBE": 0.1, "optB86b-vdW": 0.11}, {"member": "Na", "note": "A host atom's hop limits the path, and atoms can take wrong sites well under its top. Cycles with two host atoms on wrong sites weren't tried, so the barrier is an upper bound. Its own record lists a doubt.", "r²SCAN": 0.26, "PBEsol": 0.21, "RPBE": 0.2, "optB86b-vdW": 0.2}, {"member": "Al", "note": "A host atom's hop limits the path, and atoms can take wrong sites well under its top. Cycles with two host atoms on wrong sites weren't tried, so the barrier is an upper bound. Its own record lists a doubt.", "r²SCAN": 0.25, "PBEsol": 0.23, "RPBE": 0.21, "optB86b-vdW": 0.22}, {"member": "K", "note": "A host atom's hop limits the path, and atoms can take wrong sites well under its top. Cycles with two host atoms on wrong sites weren't tried, so the barrier is an upper bound. Its own record lists a doubt.", "r²SCAN": 0.61, "PBEsol": 0.42, "RPBE": 0.44, "optB86b-vdW": 0.35}, {"member": "Ca", "note": "A host atom's hop limits the path, and atoms can take wrong sites well under its top. Cycles with two host atoms on wrong sites weren't tried, so the barrier is an upper bound. Its own record lists a doubt.", "r²SCAN": 0.48, "PBEsol": 0.37, "RPBE": 0.38, "optB86b-vdW": 0.37}, {"member": "Sc", "note": "A host atom's hop limits the path, and atoms can take wrong sites well under its top. Cycles with two host atoms on wrong sites weren't tried, so the barrier is an upper bound. Its own record lists a doubt.", "r²SCAN": 0.43, "PBEsol": 0.38, "RPBE": 0.38, "optB86b-vdW": 0.39}, {"member": "Ti", "note": "A host atom's hop limits the path, and atoms can take wrong sites well under its top. Cycles with two host atoms on wrong sites weren't tried, so the barrier is an upper bound. Its own record lists a doubt.", "r²SCAN": 0.11, "PBEsol": 0.12, "RPBE": 0.14, "optB86b-vdW": 0.14}, {"member": "V", "note": "A host atom's hop limits the path, and atoms can take wrong sites well under its top. Cycles with two host atoms on wrong sites weren't tried, so the barrier is an upper bound. Its own record lists a doubt.", "r²SCAN": 0.01, "PBEsol": -0.19, "RPBE": -0.05, "optB86b-vdW": -0.16}, {"member": "Cr", "note": "A host atom's hop limits the path, and atoms can take wrong sites well under its top. Cycles with two host atoms on wrong sites weren't tried, so the barrier is an upper bound. Its own record lists a doubt.", "r²SCAN": -0.21, "PBEsol": -0.18, "RPBE": -0.18, "optB86b-vdW": -0.17}, {"member": "Mn", "note": "A host atom's hop limits the path, and atoms can take wrong sites well under its top. Cycles with two host atoms on wrong sites weren't tried, so the barrier is an upper bound. Its own record lists a doubt.", "r²SCAN": -0.1, "PBEsol": -0.05, "RPBE": -0.05, "optB86b-vdW": -0.04}, {"member": "Fe", "note": "A host atom's hop limits the path, and atoms can take wrong sites well under its top. Cycles with two host atoms on wrong sites weren't tried, so the barrier is an upper bound. Its own record lists a doubt.", "r²SCAN": 0.1, "PBEsol": 0.13, "RPBE": 0.1, "optB86b-vdW": 0.12}, {"member": "Co", "note": "A host atom's hop limits the path, and atoms can take wrong sites well under its top. Cycles with two host atoms on wrong sites weren't tried, so the barrier is an upper bound. Its own record lists a doubt.", "r²SCAN": 0.18, "PBEsol": 0.23, "RPBE": 0.19, "optB86b-vdW": 0.21}, {"member": "Ni", "note": "A host atom's hop limits the path, and atoms can take wrong sites well under its top. Cycles with two host atoms on wrong sites weren't tried, so the barrier is an upper bound. Its own record lists a doubt.", "r²SCAN": 0.29, "PBEsol": 0.28, "RPBE": 0.24, "optB86b-vdW": 0.25}, {"member": "Cu", "note": "A host atom's hop limits the path, and atoms can take wrong sites well under its top. Cycles with two host atoms on wrong sites weren't tried, so the barrier is an upper bound. Its own record lists a doubt.", "r²SCAN": 0.1, "PBEsol": 0.09, "RPBE": 0.07, "optB86b-vdW": 0.08}, {"member": "Zn", "note": "A host atom's hop limits the path, and atoms can take wrong sites well under its top. Cycles with two host atoms on wrong sites weren't tried, so the barrier is an upper bound. Its own record lists a doubt.", "r²SCAN": 0.21, "PBEsol": 0.19, "RPBE": 0.17, "optB86b-vdW": 0.18}, {"member": "Ga", "note": "A host atom's hop limits the path, and atoms can take wrong sites well under its top. Cycles with two host atoms on wrong sites weren't tried, so the barrier is an upper bound. Its own record lists a doubt.", "r²SCAN": 0.3, "PBEsol": 0.25, "RPBE": 0.24, "optB86b-vdW": 0.25}, {"member": "Ge", "note": "A host atom's hop limits the path, and atoms can take wrong sites well under its top. Cycles with two host atoms on wrong sites weren't tried, so the barrier is an upper bound. Its own record lists a doubt.", "r²SCAN": 0.37, "PBEsol": 0.3, "RPBE": 0.28, "optB86b-vdW": 0.29}, {"member": "Y", "note": "A host atom's hop limits the path, and atoms can take wrong sites well under its top. Cycles with two host atoms on wrong sites weren't tried, so the barrier is an upper bound. Its own record lists a doubt.", "r²SCAN": 0.75, "PBEsol": 0.53, "RPBE": 0.49, "optB86b-vdW": 0.49}, {"member": "Nb", "note": "A host atom's hop limits the path, and atoms can take wrong sites well under its top. Cycles with two host atoms on wrong sites weren't tried, so the barrier is an upper bound. Its own record lists a doubt.", "r²SCAN": -0.08, "PBEsol": -0.07, "RPBE": -0.06, "optB86b-vdW": -0.06}, {"member": "Mo", "note": "A host atom's hop limits the path, and atoms can take wrong sites well under its top. Cycles with two host atoms on wrong sites weren't tried, so the barrier is an upper bound. Its own record lists a doubt.", "r²SCAN": -0.16, "PBEsol": -0.15, "RPBE": -0.14, "optB86b-vdW": -0.14}, {"member": "Rh", "note": "A host atom's hop limits the path, and atoms can take wrong sites well under its top. Cycles with two host atoms on wrong sites weren't tried, so the barrier is an upper bound. Its own record lists a doubt.", "r²SCAN": 0.22, "PBEsol": 0.2, "RPBE": 0.18, "optB86b-vdW": 0.18}, {"member": "Pd", "note": "A host atom's hop limits the path, and atoms can take wrong sites well under its top. Cycles with two host atoms on wrong sites weren't tried, so the barrier is an upper bound. Its own record lists a doubt.", "r²SCAN": 0.4, "PBEsol": 0.35, "RPBE": 0.33, "optB86b-vdW": 0.33}, {"member": "Ag", "note": "A host atom's hop limits the path, and atoms can take wrong sites well under its top. Cycles with two host atoms on wrong sites weren't tried, so the barrier is an upper bound. Its own record lists a doubt.", "r²SCAN": 0.36, "PBEsol": 0.32, "RPBE": 0.31, "optB86b-vdW": 0.3}, {"member": "Cd", "note": "Its own record lists a doubt.", "r²SCAN": 0.37, "PBEsol": 0.3, "RPBE": 0.29, "optB86b-vdW": 0.29}, {"member": "In", "note": "Its own record lists a doubt.", "r²SCAN": 0.49, "PBEsol": 0.41, "RPBE": 0.39, "optB86b-vdW": 0.39}, {"member": "Sn", "note": "A host atom's hop limits the path, and atoms can take wrong sites well under its top. Cycles with two host atoms on wrong sites weren't tried, so the barrier is an upper bound. Its own record lists a doubt.", "r²SCAN": 0.65, "PBEsol": 0.53, "RPBE": 0.54, "optB86b-vdW": 0.55}, {"member": "Sb", "note": "A host atom's hop limits the path, and atoms can take wrong sites well under its top. Cycles with two host atoms on wrong sites weren't tried, so the barrier is an upper bound. Its own record lists a doubt.", "r²SCAN": 0.75, "PBEsol": 0.63, "RPBE": 0.62, "optB86b-vdW": 0.64}, {"member": "La", "note": "A host atom's hop limits the path, and atoms can take wrong sites well under its top. Cycles with two host atoms on wrong sites weren't tried, so the barrier is an upper bound. Its own record lists a doubt.", "r²SCAN": 1.2, "PBEsol": 0.99, "RPBE": 0.94, "optB86b-vdW": 0.91}, {"member": "Hf", "note": "A host atom's hop limits the path, and atoms can take wrong sites well under its top. Cycles with two host atoms on wrong sites weren't tried, so the barrier is an upper bound. Its own record lists a doubt.", "r²SCAN": 0.38, "PBEsol": 0.27, "RPBE": 0.3, "optB86b-vdW": 0.28}, {"member": "Ta", "note": "A host atom's hop limits the path, and atoms can take wrong sites well under its top. Cycles with two host atoms on wrong sites weren't tried, so the barrier is an upper bound. Its own record lists a doubt.", "r²SCAN": -0.06, "PBEsol": -0.05, "RPBE": -0.03, "optB86b-vdW": -0.04}, {"member": "W", "note": "Its own record lists a doubt.", "r²SCAN": -0.17, "PBEsol": -0.15, "RPBE": -0.14, "optB86b-vdW": -0.14}, {"member": "Re", "r²SCAN": -0.13, "PBEsol": -0.12, "RPBE": -0.12, "optB86b-vdW": -0.12}, {"member": "Os", "note": "Its own record lists a doubt.", "r²SCAN": 0.05, "PBEsol": 0.04, "RPBE": 0.05, "optB86b-vdW": 0.05}, {"member": "Ir", "note": "A host atom's hop limits the path, and atoms can take wrong sites well under its top. Cycles with two host atoms on wrong sites weren't tried, so the barrier is an upper bound. Its own record lists a doubt.", "r²SCAN": 0.26, "PBEsol": 0.22, "RPBE": 0.22, "optB86b-vdW": 0.22}, {"member": "Pt", "note": "A host atom's hop limits the path, and atoms can take wrong sites well under its top. Cycles with two host atoms on wrong sites weren't tried, so the barrier is an upper bound. Its own record lists a doubt.", "r²SCAN": 0.44, "PBEsol": 0.38, "RPBE": 0.36, "optB86b-vdW": 0.36}, {"member": "Au", "note": "A host atom's hop limits the path, and atoms can take wrong sites well under its top. Cycles with two host atoms on wrong sites weren't tried, so the barrier is an upper bound. Its own record lists a doubt.", "r²SCAN": 0.61, "PBEsol": 0.52, "RPBE": 0.5, "optB86b-vdW": 0.49}], "agreement": {"margin": 0.05, "all methods": {"on_each_member's_sign": {"agree": 33, "disagree": 0, "too_close_to_tell": 4}, "on_each_pair's_order": {"agree": 559, "disagree": 5, "too_close_to_tell": 102}}, "PBEsol against r²SCAN": {"on_each_member's_sign": {"agree": 33, "disagree": 0, "too_close_to_tell": 4}, "on_each_pair's_order": {"agree": 570, "disagree": 4, "too_close_to_tell": 92}, "mean_difference": -0.0486, "mean_absolute_difference_as_percent_of_the_mean_size": 19.2, "mean_absolute_difference_in_changes_between_members_as_percent_of_their_mean_size": 23.3}, "RPBE against r²SCAN": {"on_each_member's_sign": {"agree": 33, "disagree": 0, "too_close_to_tell": 4}, "on_each_pair's_order": {"agree": 578, "disagree": 0, "too_close_to_tell": 88}, "mean_difference": -0.0532, "mean_absolute_difference_as_percent_of_the_mean_size": 20.6, "mean_absolute_difference_in_changes_between_members_as_percent_of_their_mean_size": 22.8}, "optB86b-vdW against r²SCAN": {"on_each_member's_sign": {"agree": 33, "disagree": 0, "too_close_to_tell": 4}, "on_each_pair's_order": {"agree": 568, "disagree": 4, "too_close_to_tell": 94}, "mean_difference": -0.0562, "mean_absolute_difference_as_percent_of_the_mean_size": 22.4, "mean_absolute_difference_in_changes_between_members_as_percent_of_their_mean_size": 26.5}}}]}